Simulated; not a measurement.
{"step": "CF3* → CF2* + F*", "face": "Ir(211)", "about": "Part of a network of reactions for the thermal atomic layer deposition of Ir on itself. The slab was cut from the crystal at rev-vdW-DF2's lattice (a = 3.859 Å), and is 8.5 Å thick, with its lowest 50% of atoms held. It has (111) terraces three atoms wide, between (100) steps. In rev-vdW-DF2's tests of this slab with Cl, CO and an adatom, a finer k-mesh than the energies' moved an energy of adsorption by up to 0.008 eV (0.4%), a wider cell (where the site was the same) by 0.009 eV (0.5%), and more held layers by 0.02 eV (1.2%), where the percentages are of those energies' mean size.", "method": "Plane-wave PAW DFT in our DFT code. rev-vdW-DF2 made the structures and vibrations, from starts that learned potentials proposed, and r²SCAN+rVV10, optB88-vdW and RPBE are single points on those structures. optB88-vdW is close kin to rev-vdW-DF2, so their agreement shows little, and RPBE has no dispersion, so it binds large fragments too weakly. A star marks what is adsorbed. Each fragment is alone in its cell on a clean face, where a film that grows is crowded and rough. Energies are electronic, with no zero-point energy unless they say so. The slab is Ir72, with its lowest 36 atoms held, in a cell of 1.09 nm² by 25 Å, with a dipole correction. Its k-mesh is 2×2 shifted for structures and 3×3 shifted for energies, which are extrapolated from a Gaussian smearing of 0.2 eV. Each energy had a search for lower electronic states. rev-vdW-DF2's also tested for a magnet, and the other methods have spin only where it found one. Wavenumbers are with the slab held still, so by the reduced mass the stretch of a bond to one of its atoms is too low, by up to about half where that atom is much the lighter. Reactants and products are each at their lowest found, and apart, from runs that aren't among those timed here. Atoms count as bonded within 1.22 times the sum of their covalent radii plus 0.1 Å, and hollows of different stacking aren't told apart.", "search": "The learned potential PET-MAD began 18 scans and 40 guesses with the bonds half made, and refined the lowest, which it also tried at 24 other places. Another learned potential climbed from 32 copies of the lowest tops. DFT tried 1 of the lowest paths, and a lower one may exist. Moves between sites and conformers are taken to be faster than the step. One calculator jumped between all these structures, which is the likely cause of any warning on its trajectory's energy.", "known_errors": ["Against 15 barriers of small molecules on Ru, Rh, Ir and NiAl, derived from measurements (three are those of functionals that match molecular beams, one of them RPBE), the mean absolute error was 0.41 eV (46% of the mean size) in rev-vdW-DF2, 0.50 (55%) in r²SCAN+rVV10, 0.35 (39%) in optB88-vdW and 0.16 (18%) in RPBE. On average rev-vdW-DF2 put the 7 from the gas 0.56 eV (77%) too low, the 5 splittings on the surface 0.29 eV (31%) too low and the 3 recombinations 0.28 eV (22%) too high. In rev-vdW-DF2, 29 differences between them of over 0.2 eV (0.87 on average) were 58% off, and 86% had the right sign. So rev-vdW-DF2 missed our pass mark (0.2 eV and 25%, with differences under 50% off and 85% right in sign). RPBE met it. Trends between faces are barely tested. No measured case had a halogen, a precursor or a large ligand, or was on Mo or a silicide.", "A random 162 steps were searched again on PET-MAD alone, about three times as hard and from another seed. In rev-vdW-DF2 its top was over 0.1 eV lower (about 14% of a typical barrier) in 24, and that much higher in 11. Only 10 of the lower ones were converged saddles that lead to the products, and those were at most 0.5 eV lower.", "As a test of the program alone, VASP made r²SCAN+rVV10 single points on the same structures for 1099 steps of smaller fragments without spin. Its barriers differed from our DFT code's by a mean 0.004 eV (0.6% of their mean size), and by at most 0.03."], "outcome": "The top is a saddle that was converged on DFT's forces, with a negative curvature along its mode. DFT relaxations from its two sides gave the structures before and after it. Those could stop at 0.05 eV/Å, so either may be a shelf and no true minimum.", "top_above_the_reactants_eV": {"rev-vdW-DF2": 0.06, "r²SCAN+rVV10": 0.07, "optB88-vdW": 0.05, "RPBE": 0.08, "range": "0.03 eV, of values near zero (0.02 eV without RPBE)"}, "reaction_energy_eV": {"rev-vdW-DF2": -0.78, "r²SCAN+rVV10": -0.83, "optB88-vdW": -0.78, "RPBE": -0.7, "range": "0.13 eV, 17% of their mean size (0.05 eV without RPBE)", "signs": "agree"}, "rates": {"about": "By transition-state theory, at kT/h over the highest in free energy of the top and the two sides, with no tunnelling, diffusion or count of equivalent paths. Where two fragments meet, a constant is per site, and is to be multiplied by both coverages. The adsorbate's atoms vibrate harmonically on a rigid slab, with imaginary modes and those under 50 cm⁻¹ raised to that, which understates the entropy of what is loosely bound.", "°C": [200, 300, 400], "forward": {"rev-vdW-DF2_zero_point_change_to_the_top_eV": -0.03, "rev-vdW-DF2_prefactor_over_the_top_at_300_°C_per_s": "3.1e+12", "log10_rate_constant_per_s": {"rev-vdW-DF2": [12.1, 12.2, 12.3], "r²SCAN+rVV10": [12.0, 12.1, 12.2], "optB88-vdW": [12.2, 12.3, 12.4], "RPBE": [11.9, 12.0, 12.1], "range": [0.3, 0.3, 0.3], "range_without_RPBE": [0.2, 0.2, 0.2]}}, "backward": {"rev-vdW-DF2_zero_point_change_to_the_top_eV": 0.01, "rev-vdW-DF2_prefactor_over_the_top_at_300_°C_per_s": "5.2e+12", "log10_rate_constant_per_s": {"rev-vdW-DF2": [3.7, 5.3, 6.4], "r²SCAN+rVV10": [3.0, 4.7, 5.9], "optB88-vdW": [3.8, 5.3, 6.4], "RPBE": [4.3, 5.7, 6.8], "range": [1.3, 1.0, 0.9], "range_without_RPBE": [0.8, 0.6, 0.5]}}}, "in_rev-vdW-DF2": {"apart": {"CF3*": "C to 1 Ir", "F*": "F to 2 Ir", "CF2*": "C to 2 Ir"}, "along_the_path": {"before": {"eV_against_the_top_on_the_structures_mesh": -0.06, "parting_F1–C2_Å": 1.45, "bonded": "C to 1 Ir"}, "top": {"eV_against_the_top_on_the_structures_mesh": 0.0, "parting_F1–C2_Å": 1.75, "bonded": "F to 1 Ir; C to 1 Ir"}, "after": {"eV_against_the_top_on_the_structures_mesh": -0.47, "parting_F1–C2_Å": 2.96, "bonded": "F to 1 Ir; C to 1 Ir"}}, "at_the_top": {"bonds_to_the_slab_Å": {"F1–Ir(s)": [2.13], "C2–Ir(s)": [2.0]}, "own_bonds_Å": {"F1–C2": 1.75, "C2–F3": 1.32, "C2–F4": 1.32}, "bader_charge_e": -0.44, "bader_charges_e": {"F1": -0.55, "C2": 1.36, "F3": -0.63, "F4": -0.63}, "work_function_eV": {"clean": 5.53, "with_it": 5.77}, "d_band_centre_of_the_bonded_atoms_when_clean_eV": -1.9, "largest_move_of_a_slab_atom_Å": 0.07, "wavenumbers_cm-1": "268i 29 61 114 224 253 336 356 541 659 1108 1124", "structure_Å": "F1 0.00 0.00 2.08; C2 1.36 -1.09 2.01; F3 0.92 -1.99 2.87; F4 2.24 -0.31 2.63; Ir(s) -0.54 0.22 0.04; Ir(s) 1.58 -1.54 0.07"}}, "run_times": ["a search for a fragment's poses with the learned potential PET-MAD (76 atoms): 495 s on 16 vCPUs (Intel Xeon).", "a search for a step's saddles with the learned potential PET-MAD (76 atoms): 1,164 s on 16 vCPUs (AMD EPYC).", "rev-vdW-DF2 search for a saddle and its ends in our DFT code, with the learned potential PET-MAD choosing the steps (76 atoms): 367 s on 16 vCPUs (AMD EPYC).", "rev-vdW-DF2 relaxation of a slab in our DFT code (72 atoms): 37 s on 16 vCPUs (AMD EPYC).", "rev-vdW-DF2 single point on a slab in our DFT code, with a search for lower electronic states, 3 runs (72 to 76 atoms): 23 to 618 s each on 16 vCPUs (AMD EPYC, Intel Xeon).", "r²SCAN+rVV10 single point on a slab in our DFT code, with a search for lower electronic states, 2 runs (72 to 76 atoms): 120 to 380 s each on 16 vCPUs (AMD EPYC, Intel Xeon).", "optB88-vdW single point on a slab in our DFT code, with a search for lower electronic states, 2 runs (72 to 76 atoms): 48 to 53 s each on 16 vCPUs (AMD EPYC).", "RPBE single point on a slab in our DFT code, with a search for lower electronic states, 2 runs (72 to 76 atoms): 37 to 125 s each on 16 vCPUs (AMD EPYC, Intel Xeon).", "searches for saddles and their ends with a learned potential, and not DFT (76 atoms): 11 s on one shared H100.", "rev-vdW-DF2 force constants of an adsorbate by finite differences in our DFT code (76 atoms): 1,193 s on 16 vCPUs (Intel Xeon)."]}